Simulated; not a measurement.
{"stack_from_the_bottom_up": "Mo(110) | 9 atomic planes of O-terminated monoclinic MoO2(010) | Mo(110)", "subject": "The electrical resistance and the adhesion of a thin crystalline layer between two conductors, as at the floor of a via in a chip's wiring.", "series": ["Mo(110) | 9 atomic planes of O-terminated monoclinic MoO2(010) | another conductor (what changes is that conductor, and with it the match of the lattices)", "Films of O-terminated monoclinic MoO2(010) between two crystals of Mo(110) (what changes is the film's thickness)", "Liners between two crystals of Mo(110) (what changes is the liner, which is one sheet, a film of about 1 nm, or a few such films)"], "method": {"structure": "Plane-wave PAW r²SCAN in our DFT code, at 0 K, with a smooth cutoff centred on 540 eV and no spin–orbit coupling. The slab has 174 atoms and 83 Å², with vacuum beyond it and a dipole correction. Its crystals share one plane lattice, at which each bulk was relaxed along the normal. Each lead's outer planes keep that bulk's spacing, and the upper ones move as one block. The rest was relaxed with 10 k-points in the plane and 0.2 eV of Gaussian smearing, with spin. The candidate forms were ranked without spin, and only the lowest few were tried with it.", "search": "The learned potentials PET-MAD-XS and PET-MAD proposed forms, in 1,080 relaxations and short anneals. Those varied each crystal's translation and twin, and the number of each lead's atoms at its face (by whole formula units), which come from or go to its bulk. The first, independent searches ended 0.00 and 0.10 J/m² over PET-MAD's lowest, and others went on from their forms, so a lower one may well exist. r²SCAN relaxed 4 forms, and the lowest that kept both leads' crystals whole is given. The faces, their terminations and orientation, and the repeat were chosen, and not searched. The interfaces were kept sharp, so mixing and reaction weren't tried.", "resistance": "Landauer transmission at zero bias between two semi-infinite perfect crystals, from plane-wave PAW DFT in our DFT code, in r²SCAN, PBEsol and LDA, all on one structure. The junction's potential comes from a slab of 294 atoms, with about 15 Å or more of each crystal, k-points that span 38 Å or more, a Gaussian smearing of 0.1 eV and no search for lower electronic states. Each crystal's potential comes from a bulk run of its own. The plane waves fade out smoothly around 540 eV in r²SCAN, 510 eV in PBEsol and 540 eV in LDA. The conductance per area, G, is averaged over the electrons' energies at 300 K, with the atoms at rest, and is summed over 56 inequivalent k-points in r²SCAN, on a fixed mesh of 18×6. With G₁ and G₂ the perfect crystals' ballistic conductances, the specific resistance is 1/G − (1/G₁ + 1/G₂)/2, a formula that takes the arriving electrons' directions to be randomised. G is both spins' sum, as if they mixed freely in the crystals. 1 fΩ m² is 10⁻¹⁵ Ω m².", "adhesion": "The work of adhesion parts two materials. A bare lead is left with a perfect, pure face, for which any atoms come from or go to its bulk, and a film stays on its other side. Each half keeps the stack's plane lattice, and was shaken and relaxed by r²SCAN, with no search for reconstructions. The energies are single points with 22 k-points and 0.15 eV of smearing, extrapolated to none, each with a search for lower electronic states, which tries other magnetic orders in r²SCAN only. PBEsol and RPBE use r²SCAN's structures, scaled evenly to their own mean volume of the two leads."}, "checks_and_errors": {"resistance": "This method missed its lab check. On sharp joins of 27 pairs of elemental metals, the main method differed from the resistances measured in cold, mostly sputtered multilayers by a factor of 1.8 on average, with 16 too high, and several off by over threefold. A magnet counted by a quarter of the sum of its two spins' resistances. Without the 4 pairs that mix most in those samples the mean factor was 1.6. Where two pairs' measurements differ by over 75%, it ordered them rightly 83% of the time. Through a layer of h-BN it was many orders of magnitude under the one measurement, whose transferred sheet may not have been in clean contact. We found no usable measurement for a conducting liner, a residue or a compound's join. As a second code, SIESTA with TBtrans repeated 88 of our smaller junctions in PBEsol, on the same structures and by the same formula. Of those, 53 had a liner or residue, and 81 were drawn at random. It gave no result on 2 more. It hadn't finished 2 more. Our DFT code's whole resistance differed from SIESTA's by a median 1.9%, and by at most 17%.", "adhesion": "Works of adhesion missed our lab check, on 12 similar pairs, nearly all with Cu. Clean cells at 0 K differed from the measurements, most of which were made hot, by 99% of their size on average (10 too high).", "our_tests_of_these_stacks": "In 12 stacks, longer leads with refined k-points moved the resistance by under 4%, but by 9% through graphene. In eight, denser k-points moved the work by under 1%. Relaxing 4 Å more of each lead moved the work by up to 3%, and the resistance by up to 4% in six joins and by 5, 9 and 21% through three crystalline films. In 11 such stacks drawn at random, a search of twice the effort from another seed found a form over 0.01 J/m² lower once, by 0.08 J/m². The match matters more: Mo(001) | TiN(001) | Mo(001) had about three times the resistance and twice the adhesion with Mo[100] along TiN[110], atom for atom, as with their cube axes aligned, at 8:9 cells.", "limits": "The film has no vacancies or grain boundaries, and its atoms are at rest, so it lacks a real film's own resistivity, and its resistance needn't rise with its thickness. A real liner is often amorphous, off its formula or oxidised. A small repeat has no widely spaced misfit dislocations, and fixes the crystals' orientation and strain."}, "layers_in_r²SCAN": {"lower Mo": {"crystal": "bcc", "surface_cells": 12, "principal_strains_in_the_plane_percent": [0.8, -2.7], "strain_along_the_normal_percent": 0.8}, "MoO2": {"crystal": "monoclinic, with paired Mo atoms", "axes_of_its_indices_A": [5.6, 4.9, 5.6], "surface_cells": 3, "principal_strains_in_the_plane_percent": [2.8, -0.7], "height_from_its_lowest_atom_to_its_highest_A": 6.91, "mean_and_largest_distance_of_an_atom_from_its_crystal's_site_A": [0.43, 2.38], "least_angle_between_its_closest_rows_of_metal_atoms_and_those_of_the_crystal_below_deg": 12}, "upper Mo": {"crystal": "bcc", "surface_cells": 12, "principal_strains_in_the_plane_percent": [0.8, -2.7], "strain_along_the_normal_percent": 0.8, "least_angle_between_its_closest_rows_of_metal_atoms_and_those_of_the_crystal_below_deg": 12}, "atoms_added_to_the_lower_and_the_upper_lead's_perfect_face": [0, 0]}, "resistance": {"by_method": {"r²SCAN": {"specific_resistance_fOhm_m2": 4.79, "conductance_per_fOhm_m2": 0.1771, "perfect_crystal's_ballistic_conductance_per_fOhm_m2": 1.17, "percent_of_channels_reflected": 84.9, "specific_resistance_by_spin_fOhm_m2": {"up": 9.78, "down": 9.41}, "change_in_the_resistance_on_every_other_k_point_percent": -0.4}, "PBEsol": {"specific_resistance_fOhm_m2": 3.63, "conductance_per_fOhm_m2": 0.2245, "perfect_crystal's_ballistic_conductance_per_fOhm_m2": 1.22, "percent_of_channels_reflected": 81.6, "specific_resistance_by_spin_fOhm_m2": {"up": 7.27, "down": 7.27}, "change_in_the_resistance_on_every_other_k_point_percent": -1.4}, "LDA": {"specific_resistance_fOhm_m2": 3.57, "conductance_per_fOhm_m2": 0.2285, "perfect_crystal's_ballistic_conductance_per_fOhm_m2": 1.24, "percent_of_channels_reflected": 81.5, "specific_resistance_by_spin_fOhm_m2": {"up": 7.14, "down": 7.14}, "change_in_the_resistance_on_every_other_k_point_percent": -1.4}}, "range_across_methods_as_percent_of_their_mean": 30.7, "what_it_adds_to_a_via_of_10_by_10_nm_in_r²SCAN_ohm": 47.9, "spin": "r²SCAN's resistance is with spin, and with moments of up to 0.6 μB at or near the film. Without spin the same structure has 4.14 fΩ m² (14% less). PBEsol and LDA lost those moments, which may be an artefact of r²SCAN, so the value without spin is the one to compare across methods.", "r²SCAN_without_spin": {"specific_resistance_fOhm_m2": 4.14, "conductance_per_fOhm_m2": 0.2002, "perfect_crystal's_ballistic_conductance_per_fOhm_m2": 1.17, "percent_of_channels_reflected": 82.9, "change_in_the_resistance_on_every_other_k_point_percent": -1.0}}, "adhesion": {"lower Mo | MoO2": {"work_of_adhesion_J_m2": {"r²SCAN": 3.12, "PBEsol": 3.42, "RPBE": 2.18}, "work_functions_of_the_parted_faces_in_r²SCAN_eV": {"lower half": 4.6, "upper half": 5.91}}, "MoO2 | upper Mo": {"work_of_adhesion_J_m2": {"r²SCAN": 2.55, "PBEsol": 2.72, "RPBE": 1.65}, "work_functions_of_the_parted_faces_in_r²SCAN_eV": {"lower half": 5.2, "upper half": 4.6}}}, "bonds_and_charges_in_r²SCAN": {"lower Mo | MoO2": {"spacing_of_the_two_first_layers_A": 1.39, "their_ranges_of_heights_A": [0.29, 0.48], "pairs_of_the_two_materials": {"Mo-O": {"shortest_A": 1.98, "within_2.53_A": {"per_nm2": 19.4, "mean_A": 2.11}}, "Mo-Mo": {"shortest_A": 2.6, "within_3.48_A": {"per_nm2": 25.4, "mean_A": 2.95}}}, "atoms_at_the_interface": {"lower Mo": {"Mo": {"atoms": 12, "mean_bader_charge_e": 0.32, "mean_hirshfeld_moment_muB": 0.0}}, "MoO2": {"O": {"atoms": 6, "mean_bader_charge_e": -1.16, "mean_hirshfeld_moment_muB": 0.0}}}}, "MoO2 | upper Mo": {"spacing_of_the_two_first_layers_A": 1.37, "their_ranges_of_heights_A": [0.17, 0.28], "pairs_of_the_two_materials": {"O-Mo": {"shortest_A": 2.05, "within_2.53_A": {"per_nm2": 21.8, "mean_A": 2.17}}, "Mo-Mo": {"shortest_A": 2.62, "within_3.48_A": {"per_nm2": 25.4, "mean_A": 2.97}}}, "atoms_at_the_interface": {"MoO2": {"O": {"atoms": 6, "mean_bader_charge_e": -1.21, "mean_hirshfeld_moment_muB": 0.0}}, "upper Mo": {"Mo": {"atoms": 12, "mean_bader_charge_e": 0.32, "mean_hirshfeld_moment_muB": 0.0}}}}, "the leads' deeper relaxed planes": {"lower Mo": {"Mo": {"atoms": 24, "mean_bader_charge_e": 0.03, "mean_hirshfeld_moment_muB": 0.0}}, "upper Mo": {"Mo": {"atoms": 24, "mean_bader_charge_e": 0.03, "mean_hirshfeld_moment_muB": 0.0}}}, "net_bader_charge_e_per_nm2": {"lower Mo": 5.2, "MoO2": -10.3, "upper Mo": 5.2}}, "notes": ["The MoO2 is partly rebuilt, with its atoms 0.4 Å from its crystal's sites on average, and up to 2.4 Å.", "In PBEsol and LDA: some or all of the moments that the run started with faded.", "The largest moment between the leads is 0.6 μB in r²SCAN, 0.0 μB in PBEsol and 0.0 μB in LDA.", "r²SCAN found moments of up to 0.6 μB in the stack, 1.0 μB in the upper half of cut 1 and 1.2 μB in the lower half of cut 2, counting the slab's far faces.", "PBEsol found moments of up to 0.5 μB in the upper half of cut 1, counting the slab's far faces.", "RPBE found moments of up to 0.7 μB in the upper half of cut 1 and 0.6 μB in the lower half of cut 2, counting the slab's far faces."], "structure": {"about": "The relaxed slab. Its first 24 atoms and its next 24 are perfect crystal, which the lower and the upper lead continue.", "cell_A": [[5.497, 0.0, 0.0], [-2.8518, 15.0243, 0.0], [0.0, 0.0, 41.0]], "atoms_A": [["Mo", 0.847, 10.016, 8.747], ["Mo", -1.901, 10.016, 8.747], ["Mo", -0.052, 7.512, 8.747], ["Mo", 2.697, 7.512, 8.747], ["Mo", -0.951, 5.008, 8.747], ["Mo", 1.798, 5.008, 8.747], ["Mo", 3.647, 2.504, 8.747], ["Mo", 0.899, 2.504, 8.747], ["Mo", 2.749, 0.0, 8.747], ["Mo", 0.0, 0.0, 8.747], ["Mo", -1.002, 12.52, 8.747], ["Mo", 1.746, 12.52, 8.747], ["Mo", 1.772, 8.764, 6.5], ["Mo", -0.976, 8.764, 6.5], ["Mo", 0.873, 6.26, 6.5], ["Mo", 3.622, 6.26, 6.5], ["Mo", -0.026, 3.756, 6.5], ["Mo", 2.723, 3.756, 6.5], ["Mo", 4.572, 1.252, 6.5], ["Mo", 1.824, 1.252, 6.5], ["Mo", 0.822, 13.772, 6.5], ["Mo", -1.927, 13.772, 6.5], ["Mo", -0.077, 11.268, 6.5], ["Mo", 2.671, 11.268, 6.5], ["Mo", 0.914, 14.795, 31.749], ["Mo", -1.835, 14.795, 31.749], ["Mo", 4.664, 2.275, 31.749], ["Mo", 1.916, 2.275, 31.749], ["Mo", 0.066, 4.779, 31.749], ["Mo", 2.815, 4.779, 31.749], ["Mo", 0.965, 7.283, 31.749], ["Mo", 3.714, 7.283, 31.749], ["Mo", 1.864, 9.787, 31.749], ["Mo", -0.884, 9.787, 31.749], ["Mo", 2.763, 12.291, 31.749], ["Mo", 0.015, 12.291, 31.749], ["Mo", 1.838, 13.543, 33.996], ["Mo", -0.91, 13.543, 33.996], ["Mo", 0.092, 1.023, 33.996], ["Mo", 2.841, 1.023, 33.996], ["Mo", 0.991, 3.527, 33.996], ["Mo", 3.74, 3.527, 33.996], ["Mo", 1.89, 6.031, 33.996], ["Mo", -0.858, 6.031, 33.996], ["Mo", 2.789, 8.535, 33.996], ["Mo", 0.041, 8.535, 33.996], ["Mo", -1.809, 11.039, 33.996], ["Mo", 0.939, 11.039, 33.996], ["Mo", -1.932, 13.826, 15.468], ["Mo", 0.722, 13.645, 15.619], ["Mo", 2.505, 11.215, 15.575], ["Mo", -0.143, 11.237, 15.439], ["Mo", 1.641, 8.686, 15.439], ["Mo", -1.013, 8.771, 15.518], ["Mo", 0.693, 6.134, 15.422], ["Mo", 3.592, 6.252, 15.511], ["Mo", 0.014, 3.578, 15.554], ["Mo", 2.844, 3.82, 15.342], ["Mo", 4.531, 1.119, 15.631], ["Mo", 1.903, 1.278, 15.469], ["Mo", -1.024, 12.495, 13.268], ["Mo", 1.755, 12.534, 13.237], ["Mo", 3.561, 9.987, 13.273], ["Mo", 0.828, 10.029, 13.225], ["Mo", 2.671, 7.483, 13.237], ["Mo", -0.102, 7.516, 13.227], ["Mo", 1.78, 4.998, 13.22], ["Mo", -0.932, 4.997, 13.187], ["Mo", 0.913, 2.487, 13.209], ["Mo", 3.682, 2.5, 13.25], ["Mo", -0.003, 0.006, 13.241], ["Mo", -0.08, 15.001, 13.252], ["Mo", -0.09, 11.266, 11.003], ["Mo", 2.667, 11.274, 10.996], ["Mo", -0.982, 8.762, 10.994], ["Mo", 1.765, 8.768, 10.996], ["Mo", 3.617, 6.262, 10.979], ["Mo", 0.879, 6.264, 10.983], ["Mo", 2.734, 3.756, 10.976], ["Mo", -0.026, 3.749, 10.98], ["Mo", 1.838, 1.259, 10.998], ["Mo", 4.579, 1.239, 10.977], ["Mo", -1.92, 13.779, 10.992], ["Mo", 0.815, 13.768, 10.997], ["O", 0.631, 0.41, 16.769], ["O", 1.377, 5.717, 17.231], ["O", -1.397, 10.489, 16.907], ["O", 1.672, 2.956, 16.752], ["O", 2.983, 7.913, 16.873], ["O", 2.224, 12.998, 16.777], ["Mo", -0.462, 14.797, 17.815], ["Mo", -0.366, 4.734, 17.852], ["Mo", 2.396, 9.684, 17.959], ["Mo", 3.491, 2.509, 17.673], ["Mo", 1.033, 7.601, 17.813], ["Mo", -1.637, 12.459, 17.793], ["O", -1.939, 14.094, 18.942], ["O", 3.464, 4.32, 18.761], ["O", 0.726, 9.315, 18.829], ["O", 2.199, 1.509, 18.897], ["O", -0.62, 6.685, 18.683], ["O", 2.277, 11.485, 18.88], ["O", 0.859, 14.096, 19.14], ["O", 0.801, 4.116, 19.29], ["O", 3.669, 9.126, 19.369], ["O", 4.847, 1.73, 19.041], ["O", 2.065, 6.856, 19.357], ["O", -0.509, 11.713, 19.17], ["Mo", 5.151, 0.056, 20.187], ["Mo", 2.368, 5.086, 20.281], ["Mo", -0.292, 10.095, 20.355], ["Mo", 0.913, 2.219, 20.151], ["Mo", 3.784, 7.223, 20.206], ["Mo", 1.076, 12.223, 20.201], ["O", 1.224, 0.578, 21.257], ["O", 4.065, 5.502, 21.179], ["O", 1.383, 10.554, 21.282], ["O", 2.458, 3.183, 21.137], ["O", -0.14, 8.202, 21.182], ["O", 2.501, 13.241, 21.228], ["O", 3.923, 0.697, 21.619], ["O", 1.206, 5.668, 21.758], ["O", -1.456, 10.771, 21.768], ["O", -0.16, 3.001, 21.671], ["O", 2.757, 7.995, 21.739], ["O", -0.079, 13.111, 21.61], ["Mo", -0.466, 14.818, 22.592], ["Mo", -0.472, 4.698, 22.72], ["Mo", 2.484, 9.71, 22.723], ["Mo", 3.674, 2.547, 22.563], ["Mo", 1.068, 7.521, 22.663], ["Mo", -1.674, 12.63, 22.599], ["O", -2.306, 14.37, 23.662], ["O", 3.037, 4.338, 23.522], ["O", 0.648, 9.412, 23.632], ["O", 1.796, 1.774, 23.575], ["O", -0.797, 6.723, 23.487], ["O", 2.141, 11.748, 23.621], ["Mo", 4.228, 3.571, 25.032], ["Mo", 1.336, 3.454, 24.879], ["Mo", 0.416, 5.997, 24.977], ["Mo", 2.945, 6.1, 24.778], ["Mo", 2.022, 8.49, 24.994], ["Mo", -0.912, 8.588, 24.816], ["Mo", -1.888, 11.033, 24.991], ["Mo", 0.735, 11.027, 25.057], ["Mo", -0.833, 13.6, 25.051], ["Mo", 1.786, 13.452, 25.003], ["Mo", 0.233, 1.007, 24.938], ["Mo", 3.142, 1.047, 24.975], ["Mo", 1.993, 2.312, 27.2], ["Mo", 4.738, 2.26, 27.301], ["Mo", 2.829, 4.819, 27.205], ["Mo", 0.069, 4.743, 27.341], ["Mo", 3.733, 7.27, 27.249], ["Mo", 0.973, 7.271, 27.262], ["Mo", -0.944, 9.753, 27.283], ["Mo", 1.819, 9.829, 27.302], ["Mo", -0.042, 12.276, 27.273], ["Mo", 2.729, 12.317, 27.236], ["Mo", 0.939, 14.792, 27.274], ["Mo", -1.805, 14.826, 27.214], ["Mo", 2.846, 1.013, 29.498], ["Mo", 0.114, 1.027, 29.502], ["Mo", 3.733, 3.514, 29.507], ["Mo", 1.017, 3.524, 29.511], ["Mo", -0.859, 6.023, 29.525], ["Mo", 1.904, 6.024, 29.507], ["Mo", 0.045, 8.53, 29.521], ["Mo", 2.787, 8.524, 29.517], ["Mo", 0.937, 11.039, 29.506], ["Mo", -1.816, 11.033, 29.521], ["Mo", 1.841, 13.544, 29.496], ["Mo", -0.92, 13.533, 29.509]]}, "run_times": ["r²SCAN relaxation of a bulk crystal, in our DFT code, 2 runs (1 to 12 atoms): 4 to 80 s each on 8 vCPUs (AMD EPYC).", "r²SCAN relaxation of the bulk crystals on their common plane lattice, in our DFT code (12 atoms): 156 s on 8 vCPUs (AMD EPYC).", "search for the stack's forms with the learned potentials PET-MAD-XS and PET-MAD, 4 runs (174 atoms): 1,021 to 2,072 s each on 16 vCPUs (AMD EPYC, Intel Xeon).", "r²SCAN relaxation of the stack, in our DFT code, 5 runs (173 to 174 atoms): 55 to 84 s each on one H200.", "r²SCAN single point of a strained bulk crystal, in our DFT code (1 atoms): 58 s on 8 vCPUs (AMD EPYC).", "r²SCAN single point, in our DFT code, 5 runs (60 to 174 atoms): 45 to 295 s each on one H200.", "r²SCAN relaxation of one of the parted halves, in our DFT code (60 atoms): 141 s on 16 vCPUs (Intel Xeon).", "r²SCAN single point, in our DFT code, in which at least one calculation stopped for want of memory: 1,074 s on 16 vCPUs (Intel Xeon).", "r²SCAN single point, in our DFT code (60 atoms): 45 s on one H100.", "PBEsol relaxation of a bulk crystal, in our DFT code (1 atoms): 7 s on 8 vCPUs (AMD EPYC).", "PBEsol single point, in our DFT code (60 atoms): 818 s on 16 vCPUs (Intel Xeon).", "RPBE relaxation of a bulk crystal, in our DFT code (1 atoms): 6 s on 8 vCPUs (AMD EPYC).", "RPBE single point, in our DFT code (60 atoms): 864 s on 16 vCPUs (Intel Xeon).", "r²SCAN relaxation of one of the parted halves, in our DFT code (114 atoms): 57 s on one H100.", "r²SCAN single point, in our DFT code, 2 runs (114 atoms): 3,626 to 4,828 s each on 32 vCPUs (AMD EPYC, Intel Xeon).", "r²SCAN relaxation of one of the parted halves, in our DFT code (114 atoms): 2,359 s on 32 vCPUs (Intel Xeon).", "PBEsol single point, in our DFT code (114 atoms): 594 s on 32 vCPUs (AMD EPYC).", "RPBE single point, in our DFT code (114 atoms): 816 s on 32 vCPUs (Intel Xeon).", "PBEsol single point, in our DFT code, 3 runs (60 to 174 atoms): 24 to 49 s each on one H200.", "RPBE single point, in our DFT code, 3 runs (60 to 174 atoms): 25 to 52 s each on one H200.", "r²SCAN relaxation of one of the parted halves, in our DFT code, 3 runs (60 to 114 atoms): 10 to 49 s each on one H200.", "r²SCAN transmission in our DFT code (294 atoms): 397 s on one H200.", "PBEsol transmission in our DFT code (294 atoms): 300 s on one H200.", "LDA transmission in our DFT code (294 atoms): 310 s on one H200.", "r²SCAN transmission in our DFT code (294 atoms): 177 s on one H100."]}